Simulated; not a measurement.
{"property": "core-level binding energies and their shifts (XPS)", "surface": "bare Ag(111)", "species": "What this step leaves on the surface.", "step": "Dissociative adsorption, on bare Ag(111): H₂O dissociates at a bond to H", "equation": "H₂O → OH* + H*", "notation": "A star marks what is bound to the surface.", "molecules": ["H₂O, water"], "structure_from": "r²SCAN+rVV10 in our DFT code relaxed it, after a search with a learned potential. In that functional the step's energy is +0.35 eV, where a negative one is downhill. That doesn't show that the step occurs, and the product may have lower forms.", "series": ["Core levels after a step on several surfaces: H₂O dissociates at a bond to H, changing the surface", "Core levels after a step on bare Ag(111): HY dissociates at a bond to H, changing the molecule HY"], "slab": "The slab was cut from the bulk crystal, with 4 atomic layers. The lowest 2 are held at the bulk's places. Here its cell has 64 Ag, O and 2 H in all, on 1.15 nm², which makes 0.87 of the added species per nm².", "definition": "A binding energy is the energy that takes one electron out of that atom's core shell, with the other electrons relaxed and the nuclei held, as in the main line of an X-ray photoelectron spectrum (XPS). It counts from the Fermi level. For a shift from a gas, the clean face's work function is added. A shift is this line less the other, so that a positive one is a higher binding energy. Its initial-state part is the change in the depth of the shell's Kohn–Sham level without a hole, and its final-state part is the rest, which is negative where the hole is better screened. Satellites, multiplets and vibrations are left out.", "method": "Plane-wave PAW DFT in VASP 6.6.1, in r²SCAN, RPBE and PBEsol, all on that one structure, with a cutoff of 450 eV, real-space projectors, Gaussian smearing of 0.15 eV, a shifted 4×4 mesh, and the Coulomb kernel cut off across the vacuum. The PAW files are Ag, O and H. Each energy is the difference of two self-consistent total energies, with and without the hole (ΔSCF). The hole is spherical and has no spin, and the rest of the core is frozen. The runs have no spin. The electron goes to the Fermi level. Our own classical correction, for a charge and its mirror image with the calculated dipole, takes out the repulsion of the hole's periodic images. Charges are Bader's, from critic2, and count the hole's own. They're only a rough guide to a shift, since a hole makes its atom's basin swell, and the border between two atoms of one element moves easily. So a species' gain of Bader electrons overstates what the hole draws from the slab, most of all where its atom is bonded to the surface. A bond here is a distance within about 0.4 Å of the sum of two covalent radii.", "scale": "The calculation gives only differences, so each functional is made to match one measured line of each element, which no shift depends on: O 1s at 539.9 eV in H2O gas (as given by Ozaki et al., 2016); Ag 3d5/2 at 368.3 eV from the Fermi level in silver (as given by the X-Ray Data Booklet).", "known_errors": "Our lab check was on faces of metals, clean and with atoms or small molecules. r²SCAN missed 19 measured shifts of the substrate's own top atoms by 0.07 eV on average, or 20% of their mean size (RPBE by 0.06 eV and PBEsol by 0.06 eV), and by 0.1 at most, and had the right sign in 15 of the 15 of 0.2 eV or more. It missed 34 binding energies by 0.20 eV on average, or 0.05% (RPBE by 0.26 eV and PBEsol by 0.27 eV), and by 0.7 at most. In a change of those from one species or surface to another it missed by 0.29 eV, or 23% of the changes' mean size. That met our own marks. On the molecules by which we chose the PAW files, r²SCAN's shifts differed on average from those of all-electron PySCF, whose whole core relaxes, by 0.03 eV for O (2%; 8 molecules; 0.05 eV in the final-state part alone) and 0.03 eV for Ag (5%; 3 molecules; 0.08 eV in the final-state part alone). In tests on Al, Cu or Ru, a line moved by 0.02 eV on average and 0.07 at most with the holes twice as far apart, at the same coverage (6 holes, in PBEsol); by 0.01 eV on average and 0.02 at most with a finer k-mesh (6 holes, in PBEsol); by 0.04 eV on average and 0.14 at most with a cutoff of 600 eV and exact projectors (6 holes, in r²SCAN). At the top of a tall species the holes' distance moved one by 0.11 eV. No thicker slab of a metal was tested. No shift of a surface species from a free molecule was checked against measurements, and such a one also has the error of the face's vacuum level. The lines are for this coverage, and include the field of the species in the other cells. In three PBEsol tests outside metals, a quarter of the coverage moved a line by 0.14 to 0.37 eV, or 14 to 27% of the species' change to the vacuum level. A line also depends on its structure: bonds 0.02 Å shorter moved one molecule's Hf 4f by 0.22 eV.", "substrate": {"about": "Its own lines are of a hole in a supercell of 64 atoms of the bulk crystal, at the slab's calculated lattice. The scales' crystals have lattices of their own, so even a pure metal's line can differ a little from the one that sets its scale.", "binding_energy_eV": {"Ag 3d5/2": {"r²SCAN": 368.31, "RPBE": 368.31, "PBEsol": 368.31}}, "clean_face's_work_function_eV": {"r²SCAN": 4.43, "RPBE": 4.24, "PBEsol": 4.59}, "work_function_with_the_species_in_r²SCAN_eV": 4.28}, "lines": [{"line": "O 1s", "atom": "O1", "which_is": "O in OH, bonded to H, and to 3 Ag of the surface", "atoms_like_it_with_itself": 1, "bond_lengths_ang": {"H": [0.96], "surface Ag": [2.26, 2.26, 2.27]}, "height_over_the_clean_face's_outermost_heavy_atom_ang": 1.4, "binding_energy_eV": {"r²SCAN": 530.17, "RPBE": 530.17, "PBEsol": 530.27}, "shifts": [{"from": "free H2O's O bonded to 2 H", "eV": {"r²SCAN": -5.3, "RPBE": -5.49, "PBEsol": -5.04}, "initial-state_part_in_r²SCAN_eV": -0.23, "final-state_part_in_r²SCAN_eV": -5.07}], "in_r²SCAN": {"bader_charge_without_and_with_the_hole_e": [-1.23, -0.84], "species'_gain_of_bader_electrons_with_the_hole": 0.44, "correction_for_the_hole's_images_already_included_eV": -0.01}}, {"line": "Ag 3d5/2", "atom": "Ag2", "which_is": "surface Ag bonded to 9 Ag, and to O of the species", "atoms_like_it_with_itself": 3, "bond_lengths_ang": {"Ag": "2.79 to 3.10", "species O": [2.26]}, "height_over_the_clean_face's_outermost_heavy_atom_ang": 0.0, "binding_energy_eV": {"r²SCAN": 367.91, "RPBE": 367.94, "PBEsol": 367.94}, "shifts": [{"from": "the substrate's own line", "eV": {"r²SCAN": -0.4, "RPBE": -0.38, "PBEsol": -0.38}, "initial-state_part_in_r²SCAN_eV": -0.5, "final-state_part_in_r²SCAN_eV": 0.1}], "in_r²SCAN": {"bader_charge_without_and_with_the_hole_e": [0.16, 0.59], "correction_for_the_hole's_images_already_included_eV": 0.0}}, {"line": "Ag 3d5/2", "atom": "Ag3", "which_is": "surface Ag bonded to H and 9 Ag", "atoms_like_it_with_itself": 3, "bond_lengths_ang": {"H": [1.92], "Ag": "2.85 to 2.94"}, "height_over_the_clean_face's_outermost_heavy_atom_ang": 0.1, "binding_energy_eV": {"r²SCAN": 368.23, "RPBE": 368.26, "PBEsol": 368.27}, "shifts": [{"from": "the substrate's own line", "eV": {"r²SCAN": -0.08, "RPBE": -0.05, "PBEsol": -0.05}, "initial-state_part_in_r²SCAN_eV": -0.11, "final-state_part_in_r²SCAN_eV": 0.03}], "in_r²SCAN": {"bader_charge_without_and_with_the_hole_e": [0.06, 0.47], "correction_for_the_hole's_images_already_included_eV": 0.0}}], "agreement_of_the_functionals": {"shifts_whose_sign_they_agree_on": 2, "shifts_whose_sign_they_disagree_on": 0, "other_shifts_within_0.1_eV_of_zero_in_one_or_more": 1, "their_mean_span": "0.17 eV, or 9% of the shifts' mean size"}, "clean_face's_top_atoms'_binding_energies_in_r²SCAN_eV": ["Ag bonded to 9 Ag, 0.0 Å deep: 368.14", "Ag bonded to 12 Ag, 2.3 Å deep: 368.39"], "structure": {"about": "In Å, with z along the outward normal. The atoms with lines are numbered, and the rest of the species and the slab's nearest atoms follow.", "cell_ang": [[11.53, 0.0, 0.0], [-5.765, 9.985, 0.0], [0.0, 0.0, 20.0]], "atoms": ["O1 0.00 0.00 0.00", "Ag2 -1.54 0.90 -1.39", "Ag3 -5.75 3.33 -1.37", "H 0.01 0.01 0.96", "H -7.20 2.49 -0.44", "Ag 0.01 -1.79 -1.39", "Ag 1.53 0.88 -1.42", "Ag -4.34 0.82 -1.45", "Ag -2.89 3.35 -1.44", "Ag -2.86 1.66 -3.76", "Ag -4.31 5.80 -1.43", "Ag -4.35 4.14 -3.76", "Ag -7.17 0.81 -1.37", "Ag -7.22 5.82 -1.45", "Ag -8.64 3.36 -1.37", "Ag 0.00 3.36 -1.45", "Ag 0.00 1.65 -3.75", "Ag -1.43 -0.83 -3.74", "Ag -2.91 -1.68 -1.45", "Ag -7.20 4.16 -3.79", "Ag -5.76 1.67 -3.79"]}, "run_times": ["the ground state of a slab in VASP, in PBEsol and then RPBE and then r²SCAN (67 atoms): 1,386 s on 16 vCPUs (Intel Xeon).", "a core hole of a slab in VASP, in PBEsol and then RPBE and then r²SCAN, 3 runs (67 atoms): 1,183 to 1,742 s each on 16 vCPUs (AMD EPYC, Intel Xeon)."]}